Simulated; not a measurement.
{"material": "amorphous SiO₂/largely crystalline HfO₂ with an oxide layer of 50% Be and 50% Ge", "family": "dipole layers between amorphous silica and largely crystalline hafnia", "design": {"dopant": "Be", "codopant": "Ge", "share": 50}, "added_cations_1e14_per_cm2": {"Be": 3.63, "Ge": 3.63}, "method": "Learned potentials made this structure. NEP89 quenched the two films, and PET-MAD relaxed them, and then, with every mass set to 25 u, melted the middle of the stack at 5000 K, held it at 3200 K for 4.5 ps, cooled it to 1400 K in 9 ps and then to 100 K, and relaxed it. r²SCAN at 500 eV (PAW, Γ point, dipole correction) then relaxed it for up to 12 steps, towards 0.12 eV/Å. Atoms tagged 0 stayed where the potentials put them, and those tagged 2 moved as one body. The undoped stacks' and crystalline oxides' values were calculated beforehand in the DFT code, with the same PAW files. A threshold shift is the vacuum step of a blank, which is the same stack with a layer of HfO₂, less this stack's.", "check_against_measurements": "This method missed its check: for six elements, differences between mean shifts were 0.32 V off, where 0.25 was allowed and predicting no change gives 0.44. That supports a large change's direction, and not its size. The other quantities are unchecked. No measured shift was compared for Be. No measured shift was compared for Ge.", "limits": "There is no silicon channel, gate metal or fixed charge, and the layer was put at the interface by hand. The potentials have no explicit long-range electrostatics. PET-MAD's energies favour large dipoles more than r²SCAN's do, so it probably exaggerates differences between layers. The slab's free faces can set its gap. The melt's height is fixed by an assumed volume for each oxide, which the added thickness mostly repeats.", "note": "This is one small glass. Its step scatters from glass to glass by 0.6 to 1.2 V, depending on the layer, so only the mean of many is a prediction. A state's shares are as the DFT code divides it among the atoms, and another division would give other shares.", "zero_of_the_shifts": "The blank only adds HfO₂ to HfO₂, which should shift nothing, yet its vacuum step lies 0.26 ± 0.05 V from that of the stack with no layer, for an unknown cause. So the zero of these shifts is unsure by about that much, and those from the blank were mostly more negative than the measured ones.", "threshold_shift_of_all_cells_V": {"mean": 0.158, "standard_error": 0.072, "cells": 126, "mean_from_the_stack_with_no_layer": 0.423}, "r2SCAN": {"vacuum_step_hafnia_less_silica_eV": -2.088, "slab_gap_eV": 4.075, "highest_filled_state_shares": {"O": 0.95, "Si": 0.03, "Hf": 0.0, "Ge": 0.0, "Be": 0.02}, "lowest_empty_state_shares": {"O": 0.4, "Si": 0.0, "Hf": 0.6, "Ge": 0.0, "Be": 0.0}, "threshold_shift_V": 0.234, "largest_force_left_eV_per_angstrom": 0.078, "dopants": {"Be": {"effective_coordination_number": 3.3, "oxygen_bond_angstrom": 1.585, "share_of_its_oxygens_on_Si": 0.08, "share_of_its_oxygens_on_Hf": 0.69}, "Ge": {"effective_coordination_number": 3.99, "oxygen_bond_angstrom": 1.751, "share_of_its_oxygens_on_Si": 0.33, "share_of_its_oxygens_on_Hf": 0.4}}, "Si_O_Si_bridges": 43, "oxygens_on_one_Si": 10, "O_O_bonds": 0}, "structure_from_the_learned_potentials": {"cell_angstrom": [10.5, 10.5, 28.0], "elements": "O O O O O O O O O O Si O O Si O Si O Si Si Si O O Si O Si Si O O O O O O O O O Si Si Si Si O O O O Si Si Si Si O O O O O O Si O Si Si Si O Si Si O O O Si O O O O O O O Hf O O Hf O O O Hf Hf O Hf O Hf Hf Hf Hf O Hf O O Hf O O O Hf Hf Hf O O O O O O O O O O O O Hf Hf O Hf Hf O O O Hf O O Hf O O O O O Hf O O O O O O Hf O O Hf O O O O Hf O Ge O O O O O O O Be Ge O Be O Ge Ge Be Be O O", "tags": "00000010100110011001011100111000000101111111001101010010101110101011111111121122221111221121212211222221111222121122121111112121212212212211222211111111111111111111", "positions_angstrom": [[5.554, 1.892, 6.085], [6.562, 4.452, 5.577], [10.26, 9.547, 7.523], [0.335, 1.472, 8.641], [4.855, 10.169, 7.45], [3.696, 0.195, 5.109], [9.433, 5.794, 11.441], [0.95, 10.071, 5.196], [7.597, 10.333, 14.64], [6.982, 8.707, 7.551], [5.445, 3.518, 6.379], [1.264, 2.548, 15.207], [7.242, 10.007, 11.798], [2.313, 3.588, 6.013], [0.058, 5.784, 7.788], [3.444, 7.362, 9.452], [1.286, 5.244, 12.387], [0.138, 5.9, 6.174], [1.889, 1.726, 8.245], [2.431, 2.918, 14.124], [4.656, 7.613, 8.355], [2.099, 7.181, 8.567], [4.902, 6.968, 13.075], [8.102, 4.061, 9.671], [2.177, 0.62, 5.569], [10.296, 10.442, 8.851], [7.98, 3.954, 12.605], [1.604, 9.36, 12.5], [7.775, 1.93, 10.939], [8.821, 9.131, 5.492], [3.919, 3.954, 5.921], [5.776, 3.847, 7.969], [0.394, 7.495, 5.824], [2.238, 0.575, 7.177], [6.264, 9.827, 5.309], [6.564, 8.746, 11.093], [7.304, 8.705, 5.937], [3.081, 2.194, 11.195], [0.744, 6.461, 9.04], [9.597, 8.204, 12.396], [8.966, 10.403, 9.776], [5.992, 5.285, 9.989], [5.101, 5.478, 12.448], [0.24, 4.823, 11.267], [7.601, 5.665, 6.019], [6.919, 4.729, 8.773], [8.412, 0.481, 11.226], [5.448, 8.041, 11.99], [7.612, 5.646, 7.642], [3.629, 6.017, 10.336], [9.173, 5.46, 5.573], [9.423, 0.586, 12.457], [2.057, 3.175, 7.56], [10.387, 9.056, 5.98], [1.053, 9.995, 9.914], [5.102, 0.3, 5.965], [4.722, 4.964, 10.945], [5.566, 8.991, 8.315], [1.034, 5.154, 9.924], [2.222, 9.799, 11.041], [8.442, 3.382, 11.134], [7.103, 7.134, 5.482], [0.723, 7.655, 14.687], [1.957, 2.213, 5.147], [9.253, 7.351, 11.07], [1.336, 4.87, 5.663], [5.858, 9.42, 9.81], [4.23, 3.398, 11.059], [2.193, 2.686, 12.504], [10.272, 7.531, 9.806], [2.606, 2.056, 9.648], [7.725, 7.678, 10.665], [1.842, 6.028, 14.002], [10.085, 3.354, 11.239], [8.39, 9.495, 18.59], [1.414, 7.139, 21.359], [9.815, 3.814, 17.66], [8.436, 6.315, 19.061], [8.414, 5.773, 22.834], [10.165, 4.474, 22.463], [4.917, 1.89, 21.362], [4.917, 5.77, 22.831], [10.259, 5.505, 18.616], [8.414, 1.546, 19.268], [1.076, 2.628, 17.198], [8.615, 9.554, 16.295], [6.663, 9.723, 22.461], [6.667, 4.477, 22.462], [5.708, 7.343, 14.438], [6.797, 0.207, 18.836], [6.663, 8.25, 21.069], [1.351, 1.592, 19.108], [1.414, 1.888, 21.363], [1.399, 6.808, 19.241], [1.413, 8.579, 22.884], [8.412, 0.521, 22.838], [4.813, 8.182, 17.418], [10.172, 0.113, 18.817], [10.162, 9.724, 22.462], [3.165, 3.0, 21.077], [10.165, 3.0, 21.075], [8.411, 8.58, 22.881], [4.918, 3.33, 22.888], [5.034, 9.627, 18.798], [9.987, 1.302, 17.16], [4.911, 6.96, 19.198], [1.471, 9.548, 19.148], [4.911, 0.521, 22.833], [10.165, 8.25, 21.072], [3.164, 8.251, 21.071], [2.98, 1.588, 17.142], [8.414, 7.138, 21.356], [3.187, 5.533, 18.757], [8.585, 2.9, 15.169], [4.914, 7.139, 21.357], [3.166, 4.474, 22.464], [4.887, 10.477, 15.718], [1.415, 5.769, 22.832], [1.698, 4.322, 18.251], [6.554, 5.528, 18.771], [6.13, 6.47, 17.037], [5.49, 2.674, 16.674], [1.478, 8.126, 17.63], [3.175, 6.814, 17.194], [8.415, 3.331, 22.888], [6.574, 8.797, 16.408], [10.162, 5.721, 20.876], [7.074, 3.711, 18.263], [8.415, 1.888, 21.363], [5.032, 1.68, 19.168], [1.414, 3.328, 22.891], [3.157, 0.472, 20.877], [4.743, 4.354, 18.734], [3.164, 5.723, 20.877], [10.16, 0.472, 20.878], [3.163, 0.284, 18.734], [4.914, 8.578, 22.885], [6.662, 0.472, 20.877], [8.233, 2.567, 17.075], [10.44, 9.278, 17.168], [1.411, 0.52, 22.836], [6.666, 5.722, 20.874], [6.667, 3.001, 21.074], [3.163, 9.726, 22.462], [8.618, 7.57, 15.605], [8.595, 4.367, 14.218], [7.35, 0.737, 16.979], [0.15, 6.563, 16.983], [10.034, 5.378, 14.561], [3.763, 2.037, 14.386], [3.084, 9.311, 17.249], [9.985, 9.992, 14.643], [3.177, 8.617, 10.447], [5.413, 2.998, 18.216], [0.259, 8.928, 13.491], [3.348, 7.143, 13.456], [9.993, 6.714, 15.488], [2.77, 4.447, 14.602], [4.366, 1.599, 15.941], [6.984, 6.858, 15.522], [6.284, 10.062, 15.399], [8.843, 0.22, 13.812], [7.291, 5.223, 15.004], [3.209, 0.562, 11.437]]}, "structure_after_r2SCAN": {"cell_angstrom": [10.5, 10.5, 28.0], "elements": "O O O O O O O O O O Si O O Si O Si O Si Si Si O O Si O Si Si O O O O O O O O O Si Si Si Si O O O O Si Si Si Si O O O O O O Si O Si Si Si O Si Si O O O Si O O O O O O O Hf O O Hf O O O Hf Hf O Hf O Hf Hf Hf Hf O Hf O O Hf O O O Hf Hf Hf O O O O O O O O O O O O Hf Hf O Hf Hf O O O Hf O O Hf O O O O O Hf O O O O O O Hf O O Hf O O O O Hf O Ge O O O O O O O Be Ge O Be O Ge Ge Be Be O O", "tags": "00000010100110011001011100111000000101111111001101010010101110101011111111121122221111221121212211222221111222121122121111112121212212212211222211111111111111111111", "positions_angstrom": [[5.554, 1.892, 6.085], [6.562, 4.452, 5.577], [10.26, 9.547, 7.523], [0.335, 1.472, 8.641], [4.855, 10.169, 7.45], [3.696, 0.195, 5.109], [9.57, 5.735, 11.476], [0.95, 10.071, 5.196], [7.816, 9.961, 14.496], [6.982, 8.707, 7.551], [5.445, 3.518, 6.379], [1.513, 2.19, 15.096], [7.271, 9.96, 11.785], [2.313, 3.588, 6.013], [0.058, 5.784, 7.788], [3.465, 7.288, 9.42], [1.471, 5.013, 12.299], [0.138, 5.9, 6.174], [1.889, 1.726, 8.245], [2.655, 2.66, 14.036], [4.656, 7.613, 8.355], [2.133, 7.143, 8.516], [4.973, 6.832, 13.069], [8.133, 4.038, 9.609], [2.177, 0.62, 5.569], [10.296, 10.442, 8.851], [8.088, 3.8, 12.498], [1.758, 9.336, 12.47], [7.832, 1.854, 10.794], [8.821, 9.131, 5.492], [3.919, 3.954, 5.921], [5.776, 3.847, 7.969], [0.394, 7.495, 5.824], [2.238, 0.575, 7.177], [6.264, 9.827, 5.309], [6.611, 8.674, 11.107], [7.304, 8.705, 5.937], [3.214, 2.089, 11.118], [0.781, 6.446, 9.012], [9.722, 8.155, 12.372], [8.986, 10.306, 9.769], [6.046, 5.299, 9.998], [5.138, 5.361, 12.41], [0.342, 4.737, 11.204], [7.601, 5.665, 6.019], [6.919, 4.729, 8.773], [8.436, 0.42, 11.199], [5.529, 7.957, 12.049], [7.612, 5.646, 7.642], [3.664, 5.926, 10.28], [9.173, 5.46, 5.573], [9.467, 0.572, 12.4], [2.057, 3.175, 7.56], [10.387, 9.056, 5.98], [1.101, 9.984, 9.888], [5.102, 0.3, 5.965], [4.763, 4.89, 10.898], [5.566, 8.991, 8.315], [1.107, 5.139, 9.873], [2.3, 9.746, 10.971], [8.526, 3.285, 11.006], [7.103, 7.134, 5.482], [0.888, 7.399, 14.577], [1.957, 2.213, 5.147], [9.328, 7.281, 11.074], [1.336, 4.87, 5.663], [5.885, 9.338, 9.829], [4.343, 3.306, 10.986], [2.331, 2.507, 12.439], [10.319, 7.496, 9.804], [2.633, 2.036, 9.622], [7.788, 7.605, 10.718], [1.991, 5.737, 13.949], [10.168, 3.278, 11.1], [8.682, 9.071, 18.388], [1.731, 6.636, 21.17], [10.108, 3.394, 17.495], [8.748, 5.869, 18.898], [8.731, 5.27, 22.646], [10.481, 3.971, 22.275], [5.234, 1.387, 21.174], [5.234, 5.267, 22.643], [10.573, 5.081, 18.424], [8.721, 1.083, 19.102], [1.363, 2.201, 17.066], [8.88, 9.213, 16.135], [6.979, 9.22, 22.272], [6.984, 3.974, 22.273], [5.817, 7.048, 14.454], [7.078, -0.233, 18.642], [6.98, 7.747, 20.881], [1.655, 1.134, 18.941], [1.73, 1.385, 21.175], [1.706, 6.368, 19.047], [1.73, 8.076, 22.696], [8.729, 0.018, 22.65], [5.088, 7.753, 17.243], [10.47, -0.334, 18.63], [10.479, 9.221, 22.274], [3.482, 2.496, 20.889], [10.482, 2.497, 20.887], [8.728, 8.076, 22.693], [5.235, 2.827, 22.7], [5.309, 9.184, 18.63], [10.264, 0.88, 16.998], [5.198, 6.504, 19.027], [1.781, 9.099, 18.952], [5.228, 0.018, 22.645], [10.481, 7.747, 20.883], [3.481, 7.748, 20.883], [3.274, 1.189, 16.968], [8.731, 6.635, 21.168], [3.496, 5.094, 18.565], [8.84, 2.569, 14.991], [5.23, 6.635, 21.169], [3.482, 3.971, 22.276], [5.116, 10.14, 15.457], [1.732, 5.266, 22.644], [1.993, 3.893, 18.078], [6.858, 5.089, 18.597], [6.451, 6.102, 16.916], [5.77, 2.303, 16.484], [1.77, 7.712, 17.426], [3.467, 6.38, 17.006], [8.732, 2.828, 22.7], [6.822, 8.476, 16.31], [10.478, 5.218, 20.688], [7.378, 3.275, 18.099], [8.731, 1.384, 21.175], [5.357, 1.236, 18.971], [1.731, 2.825, 22.703], [3.474, -0.031, 20.689], [5.048, 3.913, 18.558], [3.481, 5.22, 20.689], [10.477, -0.031, 20.69], [3.465, -0.155, 18.525], [5.231, 8.075, 22.696], [6.978, -0.031, 20.689], [8.533, 2.172, 16.893], [10.726, 8.854, 16.986], [1.728, 0.016, 22.648], [6.983, 5.219, 20.686], [6.984, 2.498, 20.886], [3.48, 9.222, 22.274], [8.841, 7.236, 15.438], [8.8, 4.062, 14.08], [7.622, 0.368, 16.815], [0.427, 6.148, 16.787], [10.24, 5.066, 14.425], [4.018, 1.81, 14.215], [3.378, 8.897, 17.042], [10.216, 9.825, 14.547], [3.202, 8.51, 10.436], [5.721, 2.572, 18.028], [0.482, 8.729, 13.437], [3.428, 6.988, 13.478], [10.2, 6.392, 15.34], [2.945, 4.18, 14.56], [4.638, 1.259, 15.728], [7.214, 6.521, 15.372], [6.516, 9.695, 15.244], [9.025, 0.023, 13.728], [7.497, 4.886, 14.888], [3.373, 0.459, 11.292]]}, "run_times": ["melt and quench of 2 cells with the learned potential PET-MAD, 64 runs (164 atoms): 3,076 to 6,267 s each on 4 vCPUs (AMD EPYC).", "r²SCAN relaxation, 128 runs (164 atoms): 103 to 547 s each on 16 vCPUs (AMD EPYC, Intel Xeon).", "HSE06 single point, 4 runs (164 atoms): 415 to 1,285 s each on 16 vCPUs (AMD EPYC, Intel Xeon)."]}